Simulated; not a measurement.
{"formula": "MgAl2GeN4", "space_group": "I-42m", "property": "quasiparticle band gap", "method": {"name": "G₀W₀ from r²SCAN, without phonons or spin–orbit coupling, but for the values that name the coupling", "program": "dft", "known_error": "In our tests on 44 semiconductors without heavy atoms, none an oxide, G₀W₀ from r²SCAN missed the measured band gap by 0.15 eV on average, and was more often too wide."}, "notes": ["For the gap with spin–orbit coupling, each band edge is moved as the coupling moves it in r²SCAN.", "Excitons absorb light below this gap: by some tens of meV in a covalent semiconductor, by up to several tenths of an eV in an oxide, and by 1 to 4 eV where molecular ions or separate groups, such as NO₂⁻ or VO₄³⁻, hold them.", "The DFT code gives the quasiparticle levels, and our own scripts extrapolate them in plane waves and k-points and interpolate them onto a denser mesh of k-points.", "Coordinates of k are in the reciprocal axes of the conventional cell."], "caution": "Some of these results are doubtful; see the notes after them.", "structure": {"cell": {"a": 4.501, "c": 8.716}, "sites": [["Mg", "2a", 0, 0, 0], ["Al", "4d", 0, 0.5, 0.25], ["Ge", "2b", 0, 0, 0.5], ["N", "8i", 0.2318, 0.2318, 0.3687]], "relaxed_in": "r²SCAN", "starting_structure": "a calculated one from the Alexandria database"}, "values": {"band_gap_eV": 5.37, "gap_type": "direct, or nearly so", "valence_top_at": "Γ", "conduction_bottom_at": "Γ", "least_direct_gap_eV": 5.37, "numerical_error_eV": 0.08, "quasiparticle_weight_at_valence_top": 0.79, "quasiparticle_weight_at_conduction_bottom": 0.82, "gap_between_the_same_states_in_r²SCAN_eV": 3.95, "gap_between_the_same_states_with_bare_exchange_eV": 11.9, "band_gap_with_spin_orbit_eV": 5.37, "least_direct_gap_with_spin_orbit_eV": 5.37}, "ground_state": {"method": "r²SCAN", "program": "dft", "energy_above_hull_meV_per_atom": 38, "band_gap_eV": 3.95, "magnetic_order": "none"}, "notes_on_the_results": {"notes": ["Other k-points, in another valley or along a flat band, lie so near an edge in energy that whether the gap is direct is too close to tell. Taken at face value, the valence band is 0.02 eV lower at a point near k = (0.2, 0.2, 0) than at Γ.", "On 64 k-points, with the screening and the empty bands cut off at 100 eV, G₀W₀'s gap is an unconverged 5.11 eV. Extrapolating the mesh, from 32 and 64 points, changes that by 0.00 eV. Extrapolating the basis, by runs with harder PAW files and cutoffs of up to 260 eV on a coarser mesh, and by a remainder that is fitted to higher cutoffs in small cells, changes it by +0.27 eV. The numerical error is about ±0.08 eV, mostly from the basis.", "Spin–orbit coupling changes r²SCAN's gap by under 0.02 eV."]}, "run_times": {"this_property": ["G₀W₀@r²SCAN quasiparticle energies with their ground state, 6 runs (8 atoms): from 7 s (16 k-points, 226 bands, 100 eV screening cutoff) to 70 s (16 k-points, 874 bands, 260 eV screening cutoff) on 4 vCPUs (AMD EPYC), summing to 2.6 min.", "r²SCAN single point with band energies (8 atoms, 5×5×5 k-mesh, bands at 10 k-points): 4 s on 4 vCPUs (Intel Xeon 6975P-C).", "r²SCAN+SOC single point with band energies (8 atoms, 5×5×5 k-mesh, with a search for the band edges over many further k-points): 11 s on 4 vCPUs (Intel Xeon 6975P-C).", "Together these used 12 vCPU-minutes."]}}